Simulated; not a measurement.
{"film": "amorphous In–Ga oxide (In:Ga = 1:1)", "defect": "an oxygen vacancy", "method": "Plane-wave PAW DFT in VASP 6.6.1, with the potentials In_d, Ga_d_GW, Zn, O and H, at 450 eV, in a periodic amorphous cell of about 72 metal atoms, made self-consistent at the one k-point (¼, ¼, ¼). Each run begins with a rough one in PBEsol, which in a charged cell gives a BRMIX warning, as it starts from neutral atoms. Every run is a single point at a structure that r²SCAN relaxed in our DFT code, in a cell that a learned potential had quenched. A defect's structure is a minimum from a search about one site. It needn't be the lowest there, nor its charge the stable one. The cell has one defect for about 100 O, and a uniform background cancels any charge. Its O are matched to the perfect film's by the least movement, which also names any vacant site, and a distance from the defect is from the nearest of that site and its H. r²SCAN and LAK are meta-GGAs, and HSE06 is a screened hybrid. A hyperfine coupling, as ESR or ENDOR sees it, is between the cell's one unpaired electron and a nucleus, with the atoms at rest, scalar relativity and no spin–orbit coupling. It has an isotropic (Fermi contact) part and a dipolar one, and its principal values include both. The core's polarisation is included for O, and left out for the metals. The nuclear g-factors are 5.586 for ¹H, −0.758 for ¹⁷O, 1.231 for ¹¹⁵In, 1.344 for ⁶⁹Ga and 0.350 for ⁶⁷Zn, from PySCF's table. An atom's spin is that within its own sphere, so the atoms' spins add up to less than one, and H's small sphere holds only about 37% of a neutral H atom's. The spread is the share of the atoms over which the spin lies, by the participation ratio of their spins' sizes. The pattern's standard deviation is that in field of all the ESR lines together, resolved splittings included, from the couplings of all the cell's In, Ga and H, taken as those isotopes, over all directions, at a g of 2 and in a much greater field. It isn't one line's width, and where one nucleus gives most of it, ESR may see separate lines. In, Ga and Zn count as bonded to O within 2.65, 2.35 and 2.5 Å, and to H within 2.45, 2.2 and 2.25, and H to O within 1.3.", "film's_making": "The film is modelled by 8 cubic, periodic and stoichiometric cells of 180 atoms, with no surface and no hydrogen of their own. A learned potential cooled each from a melt, at 10 K/ps from 1,900 to 700 K, at no pressure. r²SCAN relaxed the cells to zero pressure, though a cube keeps a shear stress of about 1 GPa, and aged them: it put a vacancy (neutral, and +2) or a proton at each O, or a hydride beside each metal atom, relaxed, undid that and relaxed again, and kept any form that was over 0.04 eV lower with no O–O or metal–metal bond. A wider search can still find lower ones. A sputtered or ALD film isn't made so, and its structure may differ.", "known_errors": "Such a form is almost never the stable one, and many sites have none. Of about 2,100, 99% lay over the mean of the two neighbouring charges in HSE06, and a neutral H atom by 1.7 to 3.2 eV. In eight small radicals in r²SCAN, each element's largest principal values were on average within 3% of those of PySCF with all electrons. In another, whose spin lies in a p orbital of O, r²SCAN's isotropic part there was 50% too large, and HSE06's 4%. At a Zn with spin in its d shell, the core's term that is left out can exceed the isotropic coupling. In six defects' cells in r²SCAN, four k-points moved the largest isotropic coupling by at most 3%, though in three the gap closed, so a larger cell, which wasn't tried, might not hold the electron so. LAK's and HSE06's values are at r²SCAN's structure, and would differ at their own. No second code has repeated a film.", "lab_check": "Against the largest principal values at ten nuclei, of interstitial Zn in ZnSe, H in CaF₂, muonium in MgO and the radicals ZnH, GaO and InO, HSE06's median miss was 5%, with eight within 30%, which passes our bars of 15% and three quarters. r²SCAN's was 5%, and LAK's 6%. But the only Ga and In among them, in GaO and InO, were 46 and 68% too small in HSE06, 30 and 44% in r²SCAN, and 10 and 12% in LAK. We found no measured coupling of a vacancy, or in a film.", "series": "Hyperfine couplings: oxygen vacancies in amorphous In–Ga oxide (In:Ga = 1:1)", "cell": {"name": "cell 8, site 73", "atoms_with_no_defect": "In36 Ga36 O108", "side_Å": 13.16, "film's_density_g/cm³": 6.02}, "charge": "+1", "metals_about_the_vacant_site_in_the_perfect_film": "In2Ga", "atoms_within_4_Å_of_the_defect_or_described_below,_by_their_numbers_in_this_cell,_xyz_in_Å": "the vacant site: 0.00 0.00 0.00; In 16: 1.24 -1.07 -1.39; In 12: -2.18 -0.41 -0.69; O 161: -1.03 -1.33 -2.23; O 106: 1.32 -2.52 0.21; O 162: -2.61 0.56 1.07; O 89: -1.81 -2.47 0.21; O 166: 2.35 -0.25 2.04; O 96: -1.99 1.60 -1.92; Ga 62: 0.91 0.12 3.17; O 176: -0.21 3.21 0.81; O 121: 2.37 2.32 0.31; O 170: -0.81 0.75 3.17; In 5: -0.30 -2.99 1.63; O 95: 3.10 0.01 -1.49; O 99: 0.32 -1.69 3.09; In 2: -1.63 2.35 2.15; Ga 64: 2.83 1.50 1.88; In 35: -1.37 3.37 -0.90; Ga 46: 3.25 1.77 -1.21; In 8: 3.19 -2.04 1.12; In 30: -1.46 -3.45 -1.81", "about_this_form": ["In r²SCAN this form's highest filled level lies over the conduction edge or within 0.6 eV of it, so in a larger cell the band may take its electrons."], "electrons": "one more than O²⁻, OH⁻, H⁻ and H₂ need", "spin's_spread": {"r²SCAN": 0.041, "LAK": 0.038, "HSE06": 0.031}, "atom_with_the_most_spin_in_its_sphere": {"r²SCAN": "In 16", "LAK": "In 16", "HSE06": "In 16"}, "nuclei,_which_are_any_H_and_the_atoms_with_the_most_spin_or_contact_density": [{"nucleus": "¹¹⁵In of atom 16", "neighbours": "O at 2.07, 2.15, 2.16 and 2.44 Å; nearest metal Ga at 3.32 Å", "from_the_defect_Å": 2.15, "in_the_perfect_film": "O at 2.05, 2.11, 2.13, 2.15 and 2.37 Å; nearest metal In at 3.26 Å", "moved_from_there_Å": 0.1, "spin_in_s,_p_and_d": {"r²SCAN": "0.147 0.062 -0.002", "LAK": "0.159 0.067 -0.006", "HSE06": "0.175 0.062 0.000"}, "isotropic_coupling_MHz": {"r²SCAN": 4641, "LAK": 4753, "HSE06": 5054}, "principal_values_MHz": {"r²SCAN": [4577, 4579, 4766], "LAK": [4682, 4685, 4891], "HSE06": [4984, 4987, 5190]}}, {"nucleus": "¹⁷O of atom 161", "neighbours_(and_how_many_O_each_metal_has)": "Ga at 1.92 Å (5 O), In at 2.12 Å (5 O), In at 2.21 Å (6 O), In at 2.44 Å (4 O)", "from_the_defect_Å": 2.79, "in_the_perfect_film": "Ga at 1.89 Å (5 O), In at 2.16 Å (6 O), In at 2.20 Å (6 O), In at 2.37 Å (5 O)", "moved_from_there_Å": 0.04, "spin_in_s,_p_and_d": {"r²SCAN": "0.015 0.039 0.000", "LAK": "0.015 0.047 0.000", "HSE06": "0.017 0.037 0.000"}, "isotropic_coupling_MHz": {"r²SCAN": -140, "LAK": -141, "HSE06": -155}, "principal_values_MHz": {"r²SCAN": [-131, -132, -156], "LAK": [-132, -133, -157], "HSE06": [-145, -147, -172]}}, {"nucleus": "¹⁷O of atom 106", "neighbours_(and_how_many_O_each_metal_has)": "In at 2.14 Å (6 O), In at 2.16 Å (4 O), In at 2.21 Å (5 O)", "from_the_defect_Å": 2.85, "in_the_perfect_film": "In at 2.15 Å (6 O), In at 2.15 Å (5 O), In at 2.29 Å (5 O)", "moved_from_there_Å": 0.11, "spin_in_s,_p_and_d": {"r²SCAN": "0.007 0.048 0.000", "LAK": "0.007 0.052 0.000", "HSE06": "0.008 0.048 0.000"}, "isotropic_coupling_MHz": {"r²SCAN": -62.4, "LAK": -62.6, "HSE06": -68.6}, "principal_values_MHz": {"r²SCAN": [-53.1, -53.3, -80.7], "LAK": [-53.4, -53.6, -80.8], "HSE06": [-58.7, -59.0, -88.2]}}, {"nucleus": "¹¹⁵In of atom 12", "neighbours": "O at 2.06, 2.11, 2.12, 2.28 and 2.37 Å; nearest metal In at 3.20 Å", "from_the_defect_Å": 2.33, "in_the_perfect_film": "O at 2.08, 2.16, 2.16, 2.17, 2.33 and 2.38 Å; nearest metal In at 3.25 Å", "moved_from_there_Å": 0.17, "spin_in_s,_p_and_d": {"r²SCAN": "0.016 0.005 0.002", "LAK": "0.015 0.004 0.003", "HSE06": "0.018 0.006 0.002"}, "isotropic_coupling_MHz": {"r²SCAN": 501, "LAK": 411, "HSE06": 508}, "principal_values_MHz": {"r²SCAN": [493, 494, 517], "LAK": [403, 403, 428], "HSE06": [499, 500, 526]}}, {"nucleus": "¹¹⁵In of atom 30", "neighbours": "O at 2.08, 2.16, 2.21, 2.21, 2.26 and 2.32 Å; nearest metal Ga at 3.14 Å", "from_the_defect_Å": 4.16, "in_the_perfect_film": "O at 2.12, 2.14, 2.19, 2.20, 2.22 and 2.32 Å; nearest metal Ga at 3.14 Å", "moved_from_there_Å": 0.01, "spin_in_s,_p_and_d": {"r²SCAN": "0.005 0.001 0.000", "LAK": "0.005 0.001 0.000", "HSE06": "0.006 0.001 0.000"}, "isotropic_coupling_MHz": {"r²SCAN": 168, "LAK": 137, "HSE06": 156}, "principal_values_MHz": {"r²SCAN": [166, 167, 171], "LAK": [135, 136, 139], "HSE06": [154, 155, 159]}}, {"nucleus": "¹¹⁵In of atom 8", "neighbours": "O at 2.14, 2.17, 2.18, 2.24, 2.27 and 2.37 Å; nearest metal Ga at 2.99 Å", "from_the_defect_Å": 3.95, "in_the_perfect_film": "O at 2.12, 2.13, 2.15, 2.29, 2.29 and 2.31 Å; nearest metal Ga at 2.96 Å", "moved_from_there_Å": 0.11, "spin_in_s,_p_and_d": {"r²SCAN": "0.004 0.000 0.000", "LAK": "0.004 0.000 0.000", "HSE06": "0.004 0.000 0.000"}, "isotropic_coupling_MHz": {"r²SCAN": 130, "LAK": 100, "HSE06": 121}, "principal_values_MHz": {"r²SCAN": [129, 130, 132], "LAK": [99, 100, 102], "HSE06": [120, 120, 122]}}], "ESR_pattern's_standard_deviation_mT": {"whole": {"r²SCAN": 480.0, "LAK": 490.2, "HSE06": 522.0}, "without_the_nucleus_that_adds_most": {"r²SCAN": 60.0, "LAK": 48.5, "HSE06": 58.6}}, "run_times": ["r²SCAN single point with spin, and hyperfine couplings, in VASP (179 atoms): 1,516 s on 16 vCPUs (Intel Xeon).", "LAK single point with spin, and hyperfine couplings, in VASP (179 atoms): 2,994 s on 16 vCPUs (AMD EPYC).", "HSE06 single point with spin, and hyperfine couplings, in VASP (179 atoms): 2,939 s on 32 vCPUs (AMD EPYC)."]}